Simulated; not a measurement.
{"formula": "Ti3Cr2Ge3", "space_group": "P6_3/mcm", "property": "magnetic ordering temperature, exchange couplings and magnons", "method": {"name": "r²SCAN linear response, with a classical Monte Carlo", "program": "The DFT code and UppASD 6.0.2"}, "notes": ["The spins are turned slightly, with all the electrons free to relax, and the energy is mapped on E = −Σ J e·e over pairs of unit vectors, so a positive J favours parallel spins.", "The model leaves out anisotropy, which can hold a collinear order against a small gain.", "The Curie–Weiss temperature is much rougher than an ordering temperature, and can have the wrong sign where couplings compete.", "A coupling's neighbours are the number of such pairs that an atom of its first site has, on average.", "The remaining notes are on the crystal's structure and ground state.", "r²SCAN puts the magnetic metals Cr, Fe and Co too low in energy beside many of their compounds, so one that has been made can seem unstable, most of all where that element is among its competing phases.", "r²SCAN can give a metal moments that are too large, or that the real one lacks, and can choose the wrong order."], "caution": "Some of these results are doubtful; see the notes after them.", "structure": {"cell": {"a": 7.414, "c": 5.076}, "sites": [["Ti", "6g", 0.2432, 0, 0.25], ["Cr", "4d", "1/3", "2/3", 0], ["Ge", "6g", 0.604, 0, 0.25]], "relaxed_in": "r²SCAN", "starting_structure": "a calculated one, made by putting other elements into a structure from the Materials Project or the Crystallography Open Database and relaxing it with the learned potential PET-OMat"}, "values": {"neel_temperature_K": null, "mean_field_temperature_K": null, "curie_weiss_temperature_K": -449, "model_keeps_the_order": false, "magnon_bandwidth_meV": null, "mean_spins_with_what_they_induce_μB": {"Cr": 2.11}, "chief_couplings": [{"pair": "Cr–Cr", "distance_Å": 2.54, "neighbours": 2, "spins": "opposed", "J_meV": -88.2}, {"pair": "Cr–Cr", "distance_Å": 4.28, "neighbours": 3, "spins": "parallel", "J_meV": 37.0}, {"pair": "Cr–Cr", "distance_Å": 4.98, "neighbours": 6, "spins": "opposed", "J_meV": 9.6}, {"pair": "Cr–Cr", "distance_Å": 5.08, "neighbours": 2, "spins": "parallel", "J_meV": 5.3}, {"pair": "Cr–Cr", "distance_Å": 6.64, "neighbours": 6, "spins": "parallel", "J_meV": -5.3}, {"pair": "Cr–Cr", "distance_Å": 7.84, "neighbours": 12, "spins": "opposed", "J_meV": -3.9}]}, "ground_state": {"method": "r²SCAN", "program": "dft", "energy_above_hull_meV_per_atom": 30, "magnetic_order": "antiferromagnetic"}, "notes_on_the_results": {"notes": ["In this calculation it is a metal.", "All of one atom's couplings add up to: Cr +240 meV. In such a sum each counts as positive where it favours this order. The model fades them out between 12 and 24 Å, and each sum is of the faded ones, though the chief couplings are given whole. In the model, parallel spins lie 178 meV per spin above this order, with the structure held.", "Cooled in UppASD, the model ends in a spiral or canted state, 6.2 meV per spin below this order. That gain is 4.9% of the cooled state's energy. In that state the Cr–Cr pairs at 2.54 Å that are opposed in this order have a mean cosine of −0.81, and the Cr–Cr pairs at 6.64 Å that are parallel in this order have a mean cosine of +0.31.", "In a classical Monte Carlo (UppASD) the cooled state orders at 551 K, against 970 K in mean field. Since that state isn't the collinear order that was calculated, neither of its temperatures is given as a value. Couplings from small turns may not hold so far from the calculated order, so they suggest only that turning some spins would lower it.", "The response is on a k-mesh of 490 points, with a smearing of 0.1 eV.", "A metal's distant couplings converge slowly. In our test on 142 metals of up to 16 atoms, by the force theorem, a k-mesh 1.5 times as fine, with the couplings faded out by 36 Å, changed the mean-field temperature by a median 1%. It changed those stiffnesses and magnon speeds that we would give as values by a median 3%, and one in ten by over 14%, and it reversed the order's stability against small turns in 9 of the metals."]}, "run_times": {"this_property": ["r²SCAN single point (16 atoms, 96 k-points, spin-polarised, light settings): 11 s on 4 vCPUs (AMD EPYC).", "r²SCAN single point with exchange couplings (16 atoms, 490 k-points, spin-polarised): 12 min on 16 vCPUs (Intel Xeon).", "UppASD, classical Heisenberg Monte Carlo temperature scan with the model's ground state (4 spins and 1,932 couplings per cell, supercells of some thousands of spins): 8.2 min on 2 vCPUs (Intel Xeon).", "Together these used 3.5 vCPU-hours."]}}